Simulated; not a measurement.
{"formula": "YAl3(BO3)4", "space_group": "R32", "property": "the elastic constants, and the bulk, shear and Young's moduli", "method": {"name": "small strains, starting from the crystal as relaxed in BEEF-vdW", "program": "VASP 6.6.1", "run_in": "BEEF-vdW", "as_run": ["These runs relaxed the crystal again, and strained it, with the PAW file Y_sv.", "VASP strained the relaxed crystal, in BEEF-vdW."], "by_quantity": ["bulk modulus: BEEF-vdW, Hill's mean"], "in_general": "The cell is strained slightly along each independent direction, its atoms are relaxed, and the elastic constants are read from the stresses, in the ground state's own method and magnetic order. The moduli are Hill's means for a dense polycrystal at 0 K. They say how a perfect crystal gives at first, and nothing of when it yields or breaks. Our DFT code, VASP or ABINIT gives the forces and stresses, and our own scripts fit the constants to them. Outside our DFT code they also relax the atoms, and they correct VASP's stress for its cutoff."}, "notes": ["VASP strained the relaxed crystal, in BEEF-vdW."], "values": {"bulk_modulus_in_GPa": 184, "shear_modulus_in_GPa": 86, "Young's_modulus_in_GPa": 222}, "structure": {"cell": {"a": 9.363, "c": 7.33}, "sites": [["Y", "3a", 0, 0, 0], ["Al", "9d", 0.4451, 0, 0], ["B", "3b", 0, 0, 0.5], ["B", "9e", 0.5564, 0, 0.5], ["O", "9e", 0.1484, 0, 0.5], ["O", "9e", 0.4083, 0, 0.5], ["O", "18f", 0.0321, 0.8158, 0.1879]], "relaxed_in": "BEEF-vdW", "starting_structure": "a calculated one from the Materials Project"}, "notes_on_the_results": {"notes": ["Elastic constants in GPa (atoms relaxed under strains of about 1%, x along a and y in the plane of a and b): C₁₁ = 381, C₁₂ = 188, C₁₃ = 85.2, C₃₃ = 251, C₄₄ = 67.8, C₁₄ = 18.6.", "A polycrystal, by Hill's mean: bulk modulus 184 GPa, shear modulus 85.5 GPa, Young's modulus 222 GPa, Poisson's ratio 0.30.", "These runs relaxed the crystal again, and strained it, with the PAW file Y_sv. The structure given here is from a relaxation with Y_sv_GW, and its volume is within 0.1% of theirs."]}, "run_times": {"this_calculation": ["VASP, BEEF-vdW single point for the elastic constants, 2 runs (20 atoms): 31 s (3×3×3 k-mesh, spin-polarised, light settings) and 54 s (5×5×5 k-mesh) on 32 vCPUs.", "VASP, BEEF-vdW relaxation for the elastic constants (20 atoms, 3×3×3 k-mesh, 3 steps): 1.7 min on 32 vCPUs (AMD EPYC).", "The learned potential PET-OMat, finite-difference Hessian to precondition DFT's relaxation for the elastic constants, 5 runs (20 atoms): 13 to 17 s each on 4 vCPUs (Intel Xeon), summing to 77 s.", "VASP, BEEF-vdW relaxation in a fixed cell for the elastic constants, 5 runs (20 atoms, 100 k-points): from 79 s (2 steps) to 3.0 min (4 steps) on 32 vCPUs (AMD EPYC), summing to 12 min.", "Together these used 8.4 vCPU-hours."]}}